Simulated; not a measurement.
{"formula": "Ni2Sc2O7", "space_group": "Fd-3m", "property": "point defect", "of": {"defect": "interstitial H"}, "method": {"name": "r²SCAN supercell at one k-point, searched from several starting structures in PBEsol, corrected for its size, and set against HSE06's band edges", "program": "VASP 6.6.1, with our DFT code for the band edges and the permittivity, and pydefect 0.10.1 for the correction", "known_error": "Hydrogen's levels were 0.07 eV from measured ones on average in eight semiconductors; formation energies were 0.5 eV off for Schottky and Frenkel pairs, nearly all in halides, and a like calculation of neutral oxygen vacancies was 0.8 eV off."}, "notes": ["Charges from +1 to −1 were calculated, in a supercell of 88 atoms whose images lie 9.4 Å apart. There, at one mean-value k-point, away from Γ, VASP relaxed twelve defect structures with PBEsol, and then, with r²SCAN, the best at each charge that the defect held. A relaxation stops, often at its first step in the second functional, once it is predicted to gain under 4 meV more in the first or 8 meV in the second, and that gain is counted. One that runs out of steps may have up to 50 meV left. The size correction (after Kumagai and Oba) uses a static permittivity of 22.", "This method can miss carriers that trap themselves on low-spin Co in its oxides, so it may miss one on Ni here, and a shallow level may in truth be deep.", "Only its likeliest places were calculated, so a lower one may have been missed. Only the nearest neighbours are listed, so longer bonds may be left out. The host's Ni may turn high-spin beside a defect, which wasn't sought, so lower states may have been missed."], "values": {"host_band_gap_eV": 2.0, "stable_charges": [1, 0], "transition_levels": [{"charges": "+1/0", "above_valence_band_eV": 1.97, "below_conduction_band_eV": 0.03, "kind": "shallow donor"}], "formation_energy_with_fermi_level_at_valence_band_top_eV": {"+1": -0.53, "0": 1.44}, "formation_energy_with_fermi_level_in_mid_gap_eV": 0.47, "growth_for_these_energies": {"chemical_potentials_from_elements_at_0_K_eV": {"H": -1.45}, "in_equilibrium_with": ["solid Sc₂O₃ from the Materials Project", "solid Ni₃O₄ (structure by analogy)", "solid ScO(OH) from the Materials Project"]}}, "structure": {"origin_choice": 2, "cell": {"a": 9.449}, "sites": [["Ni", "16c", 0, 0, 0], ["Sc", "16d", 0.5, 0.5, 0.5], ["O", "8b", 0.375, 0.375, 0.375], ["O", "48f", 0.335, 0.125, 0.125]], "relaxed_in": "r²SCAN", "starting_structure": "a guess, made by putting other elements into another crystal's structure, and relaxing or resizing it with learned potentials"}, "ground_state": {"method": "r²SCAN", "program": "our DFT code", "energy_above_hull_meV_per_atom": 0, "magnetic_order": "none"}, "notes_on_the_results": {"notes": ["Aligned by the mean electrostatic potential, HSE06's valence-band top lies 0.70 eV below r²SCAN's, and its conduction-band bottom 0.39 eV above r²SCAN's, whose gap is 0.91 eV with the supercell's settings. Unless it is said below, a deep level stays put while those edges move, so its depth changes by that edge's shift.", "The level (+1/0) is shallow: no deeper state of its electron was found by a search that began in PBEsol, and a hydrogen-like model with a calculated band mass of 1.1 free-electron masses binds it by roughly 0.032 eV.", "At a charge of +1, it has 1 O at 0.99 Å.", "By these energies the crystal can't form from O₂ at 1000 K and 1 bar (−1.10 eV for O), so the growth that needs the least of that gas is taken, whether or not it is the best. From H₂ gas at 1000 K and 1 bar, whatever else that would form, H⁺ costs −1.27 eV with the Fermi level at the valence-band top.", "Steam and hydrogen's other gaseous compounds are counted only as solids at 0 K, so in a crystal that hydrogen reduces easily the true formation energy is higher. With the Fermi level less than 0.53 eV above the valence-band top its energy is below zero, so it would form until it had pushed the Fermi level back.", "The remaining notes are on the crystal's structure and ground state.", "At its size, the gap in r²SCAN is typically 20 to 40% too narrow, by our tests, and can be under half the real one."]}, "run_times": {"this_property": ["Our DFT code, r²SCAN single point (22 atoms, 4×4×4 k-mesh): 8 s on 4 vCPUs (Intel Xeon).", "Our DFT code, HSE06 single point (22 atoms, 4×4×4 k-mesh): 49 s on 16 vCPUs (Intel Xeon).", "Our DFT code, r²SCAN single point with band energies (22 atoms, 5×5×5 k-mesh, bands at 4 k-points): 10 s on 4 vCPUs (Intel Xeon).", "Our DFT code, r²SCAN DFPT Γ-point phonons, permittivity and Born charges with their ground state (22 atoms, 5×5×5 k-mesh, further k-points of its own for the field's response): 97 s on 16 vCPUs (Intel Xeon).", "pydefect, finite-size charge corrections, 12 runs: 2 s each on 4 vCPUs, summing to 24 s.", "Its runs, timed or not, include those on the perfect crystal, and any on an element, but not those behind its hull of competing phases."]}}